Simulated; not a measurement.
{"formula": "CuAg2ZnGa", "space_group": "Imm2", "property": "relaxed structure and formation energy", "method": {"name": "r²SCAN", "program": "dft", "known_error": "On alloys and other crystals with few anions or none in our tests, it missed measured formation enthalpies by 0.05 eV per atom and volumes by 1.5% on average. Its competing phases and elements may have used any of our builds. Put on one zero, their energies agreed within 0.13 meV per atom in nine of ten, but about one magnetic run in fifty ended in another state."}, "notes": ["A learned potential took the relaxation's first steps, and DFT finished it. No distortion of lower symmetry was looked for, except any that an order of spins or orbitals brings, so the crystal may be unstable against one.", "The hull is built from a list of measured and predicted phases of these elements, in the same method. Most of those were relaxed by a learned potential and then loosely by DFT, which in a few left the potential's cell as it was.", "In our tests the cohesive energies of 22 transition metals missed by 0.4 eV per atom on average, and a compound carries its elements' errors in proportion.", "The states at the Fermi level are averaged over about 0.1 eV.", "A label such as Ag1 counts that element's sites, in the structure's order.", "The formation energy is relative to fcc Cu, fcc Ag, hcp Zn and α-Ga.", "Our list of phases has no other structure of this formula, so none was compared."], "values": {"formation_energy_eV_per_atom": 0.002, "energy_above_hull_meV_per_atom": 73, "cohesive_energy_eV_per_atom": 2.79, "band_gap_eV": 0.0, "states_at_fermi_level_per_eV_per_atom": 0.26, "unenhanced_sommerfeld_coefficient_mJ_per_K2_per_mol_of_atoms": 0.61, "density_g_per_cm3": 8.88, "volume_Å3_per_atom": 15.5, "magnetic_order": "none", "dimensions_of_bonding": 3, "is_polar": true, "nearest_neighbours_Å": {"Cu–Ga": 2.48, "Cu–Zn": 2.5, "Ag–Zn": 2.69}, "neighbours": {"Cu": "2 Ga at 2.48 Å, 2 Zn at 2.50 Å, 4 Ag (2 at 2.77 and 2 at 2.79 Å) and 2 Cu at 2.84 Å", "Ag1": "1 Zn at 2.69 Å, 4 Ga at 2.79 Å, 2 Cu at 2.79 Å and 6 Ag (2 at 2.84 and 4 at 3.04 Å)", "Ag2": "4 Zn at 2.76 Å, 2 Cu at 2.77 Å, 1 Ga at 2.78 Å and 6 Ag (2 at 2.84 and 4 at 3.04 Å)", "Zn": "2 Cu at 2.50 Å, 1 Ga at 2.61 Å, 5 Ag (1 at 2.69 and 4 at 2.76 Å) and 2 Zn at 2.84 Å", "Ga": "2 Cu at 2.48 Å, 1 Zn at 2.61 Å, 5 Ag (1 at 2.78 and 4 at 2.79 Å) and 2 Ga at 2.84 Å"}, "lowest_mixture_of_other_formulas": [{"formula": "Cu2ZnGa2", "space_group": "P-3m1", "share_of_atoms": 0.381, "formation_energy_eV_per_atom": -0.12, "structure_is_by_analogy": true}, {"formula": "Ag4ZnGa", "space_group": "Pnma", "share_of_atoms": 0.286, "formation_energy_eV_per_atom": -0.036, "structure_is_from": "Alexandria"}, {"formula": "Ag", "share_of_atoms": 0.209}, {"formula": "Cu5Zn8", "space_group": "I-43m", "share_of_atoms": 0.124, "formation_energy_eV_per_atom": -0.126, "structure_is_from": "the Materials Project"}], "energy_above_that_mixture_meV_per_atom": 73}, "structure": {"cell": {"a": 2.842, "b": 4.241, "c": 12.855}, "sites": [["Cu", "2a", 0, 0, 0], ["Ag", "2b", 0, 0.5, 0.3133], ["Ag", "2b", 0, 0.5, 0.6845], ["Zn", "2b", 0, 0.5, 0.1037], ["Ga", "2b", 0, 0.5, 0.9005]], "relaxed_in": "r²SCAN", "before_relaxation": {"source": "a calculated one from the Alexandria database", "space_group": "Imm2", "cell": {"a": 2.851, "b": 4.327, "c": 13.105}, "sites": [["Cu", "2a", 0, 0, 0], ["Ag", "2b", 0, 0.5, 0.3131], ["Ag", "2b", 0, 0.5, 0.6844], ["Zn", "2b", 0, 0.5, 0.1044], ["Ga", "2b", 0, 0.5, 0.9007]]}}, "notes_on_the_results": {"notes": ["No lower state came from starting with parallel spins."]}, "run_times": {"relaxation_and_ground_state": ["The learned potential PET-MAD, first guess at the structure, which DFT may not use (5 atoms): 15 s on 4 vCPUs (AMD EPYC).", "r²SCAN single point, 5 runs (5 atoms): from 9 s (120 k-points, spin-polarised) to 27 s (1,296 k-points) on 4 vCPUs (AMD EPYC), summing to 82 s.", "r²SCAN relaxation (5 atoms, 480 k-points, 5 steps): 19 s on 4 vCPUs (AMD EPYC).", "r²SCAN single point with band energies (5 atoms, 560 k-points, bands at 485 k-points): 54 s on 4 vCPUs (AMD EPYC).", "Together these used 11 vCPU-minutes."]}}